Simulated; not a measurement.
{"formula": "HgPdTeO6", "space_group": "P-31c", "property": "spin–orbit splittings at the band edges", "method": {"name": "r²SCAN with spin–orbit coupling", "program": "dft", "known_error": "In our tests on 11 semiconductors with no atom heavier than tellurium, r²SCAN's split-off energies were typically 5% under the measured ones (in Carrier and Wei, arXiv:cond-mat/0403409), while its gaps are usually too narrow, and its spin splittings have had only one test against measurement (Sakano et al., arXiv:1205.3005)."}, "notes": ["The bands, and so the gap, were made self-consistent with spin–orbit coupling, with no atom moved.", "The crystal has an inversion, which with time reversal keeps every level twofold, so no band's spins are split.", "Coordinates of k are in the reciprocal axes of the conventional cell.", "The remaining notes are on the crystal's structure and ground state.", "In our tests on compounds of Rh, Ir, Pd, Pt or Au with oxygen or a halogen, the gap in r²SCAN was typically 30 to 50% narrower than HSE06's, which may itself be too wide."], "structure": {"cell": {"a": 5.192, "c": 9.891}, "sites": [["Hg", "2b", 0, 0, 0], ["Pd", "2c", "1/3", "2/3", 0.25], ["Te", "2d", "2/3", "1/3", 0.25], ["O", "12i", 0.0078, 0.3711, 0.6413]], "relaxed_in": "r²SCAN", "starting_structure": "a calculated one from the Alexandria database"}, "values": {"r²SCAN_gap_without_the_coupling_eV": 1.69, "r²SCAN_gap_with_the_coupling_eV": 1.65, "valence_top_at": "near k = (0.67, −0.33, 0.33)", "conduction_bottom_at": "Γ", "valence_spin_splitting_meV": 0, "valence_spin_splitting_coefficient_α_eV_Å": 0, "conduction_spin_splitting_meV": 0, "conduction_spin_splitting_coefficient_α_eV_Å": 0}, "ground_state": {"method": "r²SCAN", "program": "dft", "energy_above_hull_meV_per_atom": 0, "magnetic_order": "none"}, "notes_on_the_results": {"notes": ["Without the coupling, neither edge is a threefold level that lies clear of the other bands, so no split-off energy is given."]}, "run_times": {"this_property": ["r²SCAN+SOC single point with band energies (18 atoms, 48 k-points, with a search for the band edges over many further k-points): 14 s on 16 vCPUs (Intel Xeon)."]}}